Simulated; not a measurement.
{"formula": "Y5Rh2Te2", "space_group": "Cmce", "property": "plasma frequency and Fermi velocity", "method": {"name": "r²SCAN+rVV10", "program": "The DFT code and BoltzTraP2 26.3.1", "known_error": "In our tests on 28 metals, its plasma frequencies missed the measured ones by 13% in the median and were mostly too high, most of all in the magnets Fe and FeSn, at 1.7 and 2.6 times the measured."}, "notes": ["BoltzTraP2 interpolated the bands from 3684 irreducible k-points. The sums over the Fermi surface are at 300 K, without spin–orbit coupling. The plasma frequency is Drude's, unscreened. All electrons are taken to have one mean free path λ, which isn't calculated. Correlations that make electrons heavier are left out.", "These are the figures of the magnetic order that is given, and can change much with that order."], "caution": "The crystal's structure or ground state is in some doubt; see the notes after the results.", "structure": {"cell": {"a": 15.581, "b": 7.74, "c": 7.7}, "sites": [["Y", "4a", 0, 0, 0], ["Y", "16g", 0.1184, 0.1604, 0.3412], ["Rh", "8f", 0, 0.1391, 0.6379], ["Te", "8d", 0.2091, 0, 0]], "relaxed_in": "r²SCAN+rVV10", "starting_structure": "a calculated one from the Alexandria database"}, "values": {"plasma_frequency_eV": 1.48, "rms_fermi_velocity_1e5_m_per_s": 2.22, "resistivity_times_mean_free_path_1e-16_ohm_m2": 55.7, "lowest_plasma_frequency_eV": 1.02, "highest_plasma_frequency_eV": 1.71, "resistivity_times_mean_free_path_along_best_axis_1e-16_ohm_m2": 44.6, "resistivity_times_mean_free_path_along_worst_axis_1e-16_ohm_m2": 100, "spin_polarisation_of_current_percent": 17}, "ground_state": {"method": "r²SCAN+rVV10", "program": "dft", "energy_above_hull_meV_per_atom": 16, "magnetic_order": "ferromagnetic", "kind_of_order_is_decided_in_this_method": false}, "notes_on_the_results": {"notes": ["The plasma frequency is 1.71 eV along c, 1.62 along b and 1.02 along a, with a root mean square of 1.48.", "The resistivity times λ is 44.6 × 10⁻¹⁶ Ω m² along c, 46.7 along b and 100 along a, with a harmonic mean of 55.7.", "The mean plasma frequency is 1.13 eV for the majority spin and 0.95 eV for the minority spin, which add in squares. In these sums the two spins have 0.28 and 0.16 states per eV and atom, with root-mean-square velocities of 2.13 and 2.37 × 10⁵ m/s. With one relaxation time, the current's spin polarisation is 17%, in favour of the majority spin.", "The remaining notes are on the crystal's structure and ground state.", "The magnetic order is undecided, since a rougher run with opposed spins, which are slight within the atomic spheres, ended near or below parallel spins and wasn't followed up. DFT often gives a metal weak moments that the real one lacks, so this one's may not be real."]}, "run_times": {"this_property": ["r²SCAN+rVV10 single point with band energies, 23 runs (18 atoms, 200 k-points, spin-polarised): from 39 s (bands at 36 k-points) to 2.6 min (bands at 320 k-points) on 16 vCPUs (AMD EPYC), summing to 38 min.", "BoltzTraP2, band interpolation and Boltzmann transport, 5 runs (18 atoms): from 3 s (16 bands, 36 irreducible k-points) to 17 s (20 bands, 1,385 irreducible k-points) on 4 vCPUs (AMD EPYC), summing to 33 s.", "BoltzTraP2, band interpolation and Boltzmann transport (18 atoms, 19 bands, 3,684 irreducible k-points): 47 s on 32 vCPUs (AMD EPYC).", "Together these used 11 vCPU-hours."]}}